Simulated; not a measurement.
{"formula": "Sr2NiIrGa4", "space_group": "Amm2", "property": "orbital make-up of the electronic states", "method": {"name": "r²SCAN, with Löwdin's projections of the states", "program": "our DFT code", "known_error": "In our tests on 61 crystals, our DFT code and VASP agreed within 0.05 eV on a centre and 1 point on a share nine times in ten, but another choice of orbitals often changes a share by 10 to 60% of itself, and typically moves a centre by 0.1 eV, or by 0.3 for an early metal's d and 0.7 for a metal's p."}, "notes": ["Our DFT code projects the states on free atoms' orbitals, made orthogonal by Löwdin's method, and our own script averages over energy, so counts and shares are approximate.", "A shell's centre is the mean energy of the middle 80% of its filled states, over all its element's atoms, and its marks are the means around their 10% and 90% points. Its count includes its share of the bonds, so a formally empty shell has one too.", "Energies are from the Fermi level, and states are counted down to −12 eV, or −17 for Ga 4s and Ga 4p. A shell may have gaps between its marks, so its centre is a mean and needn't be a level. Weight in a distant band can pull a mark far out, and the centre too.", "Densities of states are of both spins, and are converged to about 5%, except beside narrow peaks and in dips. Those at the Fermi level are averaged over about 0.1 eV, so beside a steep edge they take in its tail.", "The rest of the states lies in shells that aren't named, such as most elements' outer s, or in no orbital, as between the atoms. Most metals' empty p shells aren't projected on, so their neighbours' counts and shares take in part of that weight.", "The empty d shell of Sr is projected on for the shares, and not for the counts.", "The d shell of Sr is wide enough to take in part of the neighbours' states, so its weight at the Fermi level can be too high.", "These states are calculated without spin–orbit coupling, which would split Ir 5d."], "values": {"filled_shells": {"Ni 3d": {"electrons_per_atom": 8.9, "centre_eV": -1.83, "lower_mark_eV": -2.9, "upper_mark_eV": -1.0}, "Ir 5d": {"electrons_per_atom": 8.3, "centre_eV": -2.59, "lower_mark_eV": -4.6, "upper_mark_eV": -1.1}, "Ga 4s": {"electrons_per_atom": 1.2, "centre_eV": -6.45, "lower_mark_eV": -9.2, "upper_mark_eV": -2.0}, "Ga 4p": {"electrons_per_atom": 2.4, "centre_eV": -2.88, "lower_mark_eV": -7.0, "upper_mark_eV": -0.5}}, "states_at_the_fermi_level_per_eV_per_atom": 0.45, "mean_states_per_eV_per_atom_in_ranges_from_the_fermi_level": {"−1.5 to 0 eV": 0.62, "−0.3 to 0 eV": 0.49, "0 to 0.3 eV": 0.42, "0 to 1.5 eV": 0.39}, "shares_at_the_fermi_level_percent": {"Ga 4p": 42, "Sr 4d": 21, "Ir 5d": 14, "Ni 3d": 11, "Ga 4s": 5, "the rest": 6}, "states_at_the_fermi_level_per_eV_per_atom_of_its_element": {"Sr 4d": 0.38, "Ni 3d": 0.41, "Ir 5d": 0.5, "Ga 4s": 0.043, "Ga 4p": 0.38}}, "structure": {"cell": {"a": 7.201, "b": 4.097, "c": 11.262}, "sites": [["Sr", "2a", 0, 0, 0], ["Sr", "2b", 0.5, 0, 0.1023], ["Ni", "2a", 0, 0, 0.2677], ["Ir", "2b", 0.5, 0, 0.831], ["Ga", "4c", 0.1825, 0, 0.7249], ["Ga", "4c", 0.2989, 0, 0.3707]], "relaxed_in": "r²SCAN", "starting_structure": "a calculated one from the Open Quantum Materials Database"}, "ground_state": {"method": "r²SCAN", "program": "our DFT code", "energy_above_hull_meV_per_atom": 31, "magnetic_order": "none"}, "notes_on_the_results": {"notes": ["Within 1.5 eV of the Fermi level the density of states, per eV and atom and averaged over about 0.1 eV, is highest (0.80) at −1.00 eV. Within 1.5 eV of the Fermi level it is lowest (0.31) at the upper end of that range."]}, "run_times": {"this_property": ["Our DFT code, r²SCAN single point with density of states, 2 runs (8 atoms, 405 k-points, 2,601-point k-mesh for the density of states): 50 to 54 s each on 16 vCPUs (AMD EPYC).", "Of these, the runs added for the analysis of the shells (methods run: r²SCAN) used 14 vCPU-minutes.", "Of these, the runs added for the analysis of the Fermi level (methods run: r²SCAN) used 13 vCPU-minutes.", "A calculation may also rest on runs that weren't added for it."]}}